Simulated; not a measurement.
{"formula": "Li4CoH6", "space_group": "P4/mnc", "property": "optical response and colour of a metal", "method": {"name": "r²SCAN", "program": "dft", "known_error": "In our tests on 21 metals, its reflectance near 633 nm missed the measured one by 4 percentage points in the median, but by 19 to 28 in copper, TiN and AuAl₂, and in an earlier test by 38 in VN."}, "notes": ["The spectrum is that of independent particles, without local fields or spin–orbit coupling. The free electrons' damping isn't calculated, but taken as 0.1 eV. The transitions between bands are smeared by 0.1 eV, and their lifetimes, which would smooth peaks and dips, are left out.", "A reflectance is a flat surface's at normal incidence, and the colour is that of its mirror reflection in daylight. They and ε are means over polarisations. The film is free-standing and has that mean ε, and the sunlight is AM1.5G. The sphere is far smaller than the wavelength, and a value for a range is a mean over photon energy. The dip is the lowest clear local minimum from 390 to 750 nm, and its place is only rough.", "These are the figures of the magnetic order that is given, and can change much with that order. The plasma energy and colour can be far off if the moments are false.", "The lowest plasmon is taken as the first energy at which ε₁ rises through zero with an ε₂ under 2, or under 5 if that zero is sharp. The strongest peak of energy loss can lie far higher.", "The remaining notes are on the crystal's structure and ground state.", "r²SCAN can give a metal moments that are too large, or that the real one lacks, and can choose the wrong order.", "r²SCAN puts the magnetic metals Cr, Fe and Co too low in energy beside many of their compounds, so this crystal's energy above the hull may be too high."], "caution": "The crystal's structure or ground state is in some doubt; see the notes after the results.", "structure": {"cell": {"a": 5.639, "c": 5.733}, "sites": [["Li", "8g", 0.2, 0.7, 0.25], ["Co", "2a", 0, 0, 0], ["H", "4e", 0, 0, 0.2771], ["H", "8h", 0.0566, 0.2791, 0]], "relaxed_in": "r²SCAN", "starting_structure": "a calculated one from the Alexandria database"}, "values": {"unscreened_plasma_energy_of_free_electrons_eV": 2.82, "polarisation_of_plasmon_and_onset": "none, as they are those of the mean ε", "lowest_plasmon_eV": 2.06, "interband_onset_eV": null, "width_of_clear_window_above_plasmon_eV": 0.84, "reflectance_percent": {"450 nm": 7, "550 nm": 3, "633 nm": 28, "650 nm": 37}, "permittivity_at_633_nm": {"ε1": -0.37, "ε2": 1.0}, "dip_in_reflectance": {"wavelength_nm": 530, "reflectance_percent": 1}, "interband_ε2": {"0.5 eV": 9.1, "0.75 eV": 7.8, "1 eV": 7.6, "1.25 eV": 9.2, "1.5 eV": 3.0, "2 eV": 0.9, "3 eV": 1.3, "5 eV": 1.2}, "plasmonic_quality_−ε1/ε2_at_633_nm": 0.36, "colour_CIELAB": {"L*": 35, "a*": 44, "b*": 7, "C*": 44}, "sunlight_absorbed_by_an_opaque_piece_percent": 61, "daylight_through_a_10_nm_film_percent": 93, "width_of_hyperbolic_range_eV": 0.0, "absorption_of_a_small_sphere_in_water_um2_per_um3": {"400 to 700 nm": 11, "700 to 1350 nm": 34}, "mean_interband_ε2_from_800_to_2500_nm": 7.6}, "ground_state": {"method": "r²SCAN", "program": "dft", "energy_above_hull_meV_per_atom": 36, "magnetic_order": "antiferromagnetic", "kind_of_order_is_decided_in_this_method": false}, "notes_on_the_results": {"notes": ["With the transitions between bands, the lowest plasmon lies at 2.06 eV, where the mean ε₁ rises through zero and ε₂, with the free electrons' part, is 0.92. By axis, the lowest plasmons are: 2.12 eV across c and 1.99 eV along c.", "Up to 8 eV, the mean ε₂ of the transitions between bands has local peaks of 9.7 at 0.6 eV, 9.6 at 1.2 eV, 2.4 at 3.6 eV and 5.8 at 5.4 eV. It is already over 1 at 0.3 eV, the lowest energy that is looked at, so no onset is given. But it falls under 1 higher up. Counting only energies below 5 eV, it stays there longest from 1.82 eV, and that stretch ends at 2.90 eV. It stays under 1 from the plasmon up to 2.90 eV, which is a clear window of 0.84 eV.", "At 633 nm, depending on the polarisation, it reflects 27% across c and 31% along c, a contrast of 3 points by the unrounded values.", "Between 0.5 and 5 eV, a small sphere of it in water absorbs with its most prominent peak at 1.63 eV, where its cross-section for each volume is 92 μm² per μm³ and ε is −3.0 + 1.3i for the polarisation that absorbs most. The sphere's plasmon needs ε₁ near −3.5 and a small ε₂.", "From 2.00 eV to 2.12 eV, ε₁ is negative for one polarisation and positive for another. But to count as hyperbolic it has to be larger in size than ε₂ in both, and no such range is 0.05 eV wide. Within that stretch it comes nearest at 2.02 eV, where ε is −0.27 + 1.2i across c and 0.15 + 0.46i along c.", "The remaining notes are on the crystal's structure and ground state.", "The magnetic order is undecided, since the lowest states are too close to rank with confidence.", "The ground state's Fermi level lies about 1.0 eV above a gap of about 1.6 eV, with 2 electrons between them for every 22 atoms."]}, "run_times": {"this_property": ["r²SCAN single point with independent-particle optics (22 atoms, 490 k-points, 245-point k-mesh for the optics, 112 bands, k·p interpolation between the k-points, spin-polarised): 22 s on 16 vCPUs (AMD EPYC)."]}}